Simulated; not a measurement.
{"formula": "PaAsS4", "space_group": "C2", "property": "Bader charges", "method": {"name": "r²SCAN+rVV10, with Bader's analysis of the density", "program": "our DFT code", "known_error": "In our tests on over 100 crystals, our DFT code's and VASP's mean charges of an element differed by 0.01 e in the median, and by about 0.3 e at most, in perchlorates, where our DFT code's match a calculation with all the electrons."}, "notes": ["Sites are numbered by element in the order of the structure's list, and are given only where an element's atoms differ by 0.05 e or more.", "A Bader charge is not an oxidation state: in a salt it's usually smaller, and in an alloy it also counts how the atoms share the space.", "Our own script averages the atoms' charges, and gives any maximum of the density on a bond between two like atoms of a non-metal or metalloid to those atoms.", "The values leave out spin–orbit coupling.", "The remaining notes are on the crystal's structure and ground state.", "Few compounds of Pa have been made, so a missing competing phase is likelier than usual.", "The gap in r²SCAN+rVV10 is typically 20 to 30% too narrow, by our tests.", "With spin–orbit coupling a gap in r²SCAN+rVV10 is usually too narrow, so it needn't be nearer the real one than the gap without."], "values": {"mean_charges_e": {"Pa": 2.32, "As": 0.94, "S": -0.82}, "charges_of_unlike_sites_e": {"S1": -0.88, "S2": -0.75}, "mean_basin_volumes_Å3": {"Pa": 19.1, "As": 16.7, "S": 29.0}}, "structure": {"cell": {"a": 13.15, "b": 4.02, "c": 6.603, "beta": 119.61}, "sites": [["Pa", "2a", 0, 0, 0], ["As", "2b", 0, 0.6072, 0.5], ["S", "4c", 0.1193, 0.5132, 0.9502], ["S", "4c", 0.1223, 0.9706, 0.4562]], "relaxed_in": "r²SCAN+rVV10", "starting_structure": "a calculated one from the Alexandria database"}, "ground_state": {"method": "r²SCAN+rVV10", "program": "our DFT code", "energy_above_hull_meV_per_atom": 81, "magnetic_order": "none"}, "run_times": {"this_property": ["Our DFT code, r²SCAN+rVV10 single point with Bader charges (6 atoms, 240 k-points): 70 s on 4 vCPUs (Intel Xeon)."]}}